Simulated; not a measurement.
{"formula": "Y3Ni7Al2", "space_group": "R-3m", "property": "relaxed structure and formation energy", "method": {"name": "r²SCAN", "program": "dft", "known_error": "On alloys and other crystals with few anions or none in our tests, it missed measured formation enthalpies by 0.05 eV per atom and volumes by 1.5% on average. Its competing phases and elements may have used any of our builds. Put on one zero, their energies agreed within 0.13 meV per atom in nine of ten, but about one magnetic run in fifty ended in another state."}, "notes": ["A learned potential took the relaxation's first steps, and DFT finished it. No distortion of lower symmetry was looked for, except any that an order of spins or orbitals brings, so the crystal may be unstable against one.", "The hull is built from a list of measured and predicted phases of these elements, in the same method. Most of those were relaxed by a learned potential and then loosely by DFT, which in a few left the potential's cell as it was.", "In our tests the cohesive energies of 22 transition metals missed by 0.4 eV per atom on average, and a compound carries its elements' errors in proportion.", "The states at the Fermi level are averaged over about 0.1 eV.", "A label such as Y1 counts that element's sites, in the structure's order.", "The formation energy is relative to hcp Y (ferromagnetic in r²SCAN, unlike the real metal; the moments lower that metal by about 40 meV per Y atom), ferromagnetic fcc Ni and fcc Al.", "Our list of phases has no other structure of this formula, so none was compared."], "values": {"formation_energy_eV_per_atom": -0.49, "energy_above_hull_meV_per_atom": 19, "cohesive_energy_eV_per_atom": 4.83, "band_gap_eV": 0.0, "states_at_fermi_level_per_eV_per_atom": 0.68, "unenhanced_sommerfeld_coefficient_mJ_per_K2_per_mol_of_atoms": 1.6, "density_g_per_cm3": 6.8, "volume_Å3_per_atom": 14.88, "magnetic_order": "none", "dimensions_of_bonding": 3, "is_polar": false, "nearest_neighbours_Å": {"Ni–Al": 2.42, "Ni–Ni": 2.48, "Y–Ni": 2.91, "Y–Al": 2.96}, "neighbours": {"Y1": "6 Al at 2.96 Å, 12 Ni at 3.20 Å and 2 Y at 3.30 Å", "Y2": "12 Ni (6 at 2.91 and 6 at 3.02 Å) and 4 Y (3 at 3.21 and 1 at 3.30 Å)", "Ni1": "6 Ni at 2.48 Å and 6 Y at 3.02 Å [icosahedron]", "Ni2": "2 Al at 2.42 and 2.44 Å, 5 Ni (1 at 2.48, 2 at 2.53 and 2 at 2.60 Å) and 5 Y (2 at 2.91, 1 at 3.02 and 2 at 3.20 Å) [icosahedron]", "Al": "6 Ni (3 at 2.42 and 3 at 2.44 Å), 3 Y at 2.96 Å and 3 Al at 2.96 Å"}, "lowest_mixture_of_other_formulas": [{"formula": "Y3Ni6Al2", "space_group": "Im-3m", "share_of_atoms": 0.695, "formation_energy_eV_per_atom": -0.528, "structure_is_from": "the Materials Project"}, {"formula": "YNi4Al", "space_group": "Cmmm", "share_of_atoms": 0.242, "formation_energy_eV_per_atom": -0.492, "structure_is_by_analogy": true}, {"formula": "Y15Ni32", "space_group": "F-43m", "share_of_atoms": 0.063, "formation_energy_eV_per_atom": -0.371, "structure_is_from": "the Materials Project"}], "energy_above_that_mixture_meV_per_atom": 19}, "structure": {"cell": {"a": 5.126, "c": 23.532}, "sites": [["Y", "3a", 0, 0, 0], ["Y", "6c", 0, 0, 0.1404], ["Ni", "3b", 0, 0, 0.5], ["Ni", "18h", 0.1645, 0.8355, 0.4151], ["Al", "6c", 0, 0, 0.3322]], "relaxed_in": "r²SCAN", "before_relaxation": {"source": "a calculated one from the Alexandria database", "space_group": "R-3m", "cell": {"a": 5.17, "c": 23.769}, "sites": [["Y", "3a", 0, 0, 0], ["Y", "6c", 0, 0, 0.1405], ["Ni", "3b", 0, 0, 0.5], ["Ni", "18h", 0.1651, 0.8349, 0.4151], ["Al", "6c", 0, 0, 0.3324]]}}, "notes_on_the_results": {"notes": ["The relaxed crystal is itself among the listed phases, one from Alexandria.", "No lower state came from starting with parallel or opposed spins."]}, "run_times": {"relaxation_and_ground_state": ["The learned potential PET-OMat, first guess at the structure, which DFT may not use (12 atoms): 10 s on 4 vCPUs (AMD EPYC).", "r²SCAN single point, 7 runs (12 atoms): from 9 s (196 k-points, light settings) to 22 s (500 k-points) on 4 vCPUs (AMD EPYC), summing to 1.7 min.", "r²SCAN single point, 3 runs (24 atoms, spin-polarised, light settings): from 13 s (98 k-points) to 35 s (128 k-points) on 16 vCPUs (AMD EPYC), summing to 78 s.", "r²SCAN relaxation (12 atoms, 242 k-points, 4 steps): 10 s on 16 vCPUs (AMD EPYC).", "r²SCAN single point with band energies (12 atoms, 256 k-points, bands at 150 k-points): 13 s on 16 vCPUs (AMD EPYC).", "Together these used 35 vCPU-minutes."]}}